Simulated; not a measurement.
{"step": "Al(CH3)* + H* → Al* + CH4*", "face": "Ru(0001)", "about": "Part of a network of reactions for the thermal atomic layer deposition of Ru on itself. The slab was cut from the crystal at rev-vdW-DF2's lattice (a = 2.711, c = 4.276 Å), and is 6.4 Å thick, with its lowest 50% of atoms held. In rev-vdW-DF2's tests of this slab with Cl, CO and an adatom, a finer k-mesh than the energies' moved an energy of adsorption by up to 0.01 eV (0.5%), a wider cell (where the site was the same) by 0.01 eV (0.6%), and more held layers by 0.07 eV (3.3%), where the percentages are of those energies' mean size.", "method": "Plane-wave PAW DFT in our DFT code. rev-vdW-DF2 made the structures and vibrations, from starts that learned potentials proposed, and r²SCAN+rVV10, optB88-vdW and RPBE are single points on those structures. optB88-vdW is close kin to rev-vdW-DF2, so their agreement shows little, and RPBE has no dispersion, so it binds large fragments too weakly. A star marks what is adsorbed. Each fragment is alone in its cell on a clean face, where a film that grows is crowded and rough. Energies are electronic, with no zero-point energy unless they say so. The slab is Ru64, with its lowest 32 atoms held, in a cell of 1.02 nm² by 25 Å, with a dipole correction. Its k-mesh is 2×2 shifted for structures and 3×3 shifted for energies, which are extrapolated from a Gaussian smearing of 0.2 eV. Each energy had a search for lower electronic states. rev-vdW-DF2's also tested for a magnet, and the other methods have spin only where it found one. Wavenumbers are with the slab held still, so by the reduced mass the stretch of a bond to one of its atoms is too low, by up to about half where that atom is much the lighter. Reactants and products are each at their lowest found, and apart, from runs that aren't among those timed here. Atoms count as bonded within 1.22 times the sum of their covalent radii plus 0.1 Å, and hollows of different stacking aren't told apart.", "search": "The learned potential PET-MAD began 18 scans and 40 guesses with the bonds half made, and refined the lowest, which it also tried at 24 other places. Another learned potential climbed from 32 copies of the lowest tops. DFT tried 3 of the lowest paths, and a lower one may exist. Moves between sites and conformers are taken to be faster than the step. One calculator jumped between all these structures, which is the likely cause of any warning on its trajectory's energy.", "known_errors": ["Against 15 barriers of small molecules on Ru, Rh, Ir and NiAl, derived from measurements (three are those of functionals that match molecular beams, one of them RPBE), the mean absolute error was 0.41 eV (46% of the mean size) in rev-vdW-DF2, 0.50 (55%) in r²SCAN+rVV10, 0.35 (39%) in optB88-vdW and 0.16 (18%) in RPBE. On average rev-vdW-DF2 put the 7 from the gas 0.56 eV (77%) too low, the 5 splittings on the surface 0.29 eV (31%) too low and the 3 recombinations 0.28 eV (22%) too high. In rev-vdW-DF2, 29 differences between them of over 0.2 eV (0.87 on average) were 58% off, and 86% had the right sign. So rev-vdW-DF2 missed our pass mark (0.2 eV and 25%, with differences under 50% off and 85% right in sign). RPBE met it. Trends between faces are barely tested. No measured case had a halogen, a precursor or a large ligand, or was on Mo or a silicide.", "In all 26 whole reactions that were checked against tabulated enthalpies (of metal halides, carbonyls and RuO₄), all four methods put the way from the gaseous precursor to the film too far uphill, by a mean 1.6 to 1.9 eV a molecule (47% to 57% of the mean size). Their spread doesn't show this error, and how it's shared among the steps is unknown.", "A random 162 steps were searched again on PET-MAD alone, about three times as hard and from another seed. In rev-vdW-DF2 its top was over 0.1 eV lower (about 14% of a typical barrier) in 24, and that much higher in 11. Only 10 of the lower ones were converged saddles that lead to the products, and those were at most 0.5 eV lower.", "As a test of the program alone, VASP made r²SCAN+rVV10 single points on the same structures for 1099 steps of smaller fragments without spin. Its barriers differed from our DFT code's by a mean 0.004 eV (0.6% of their mean size), and by at most 0.03."], "outcome": "The top is a saddle that was converged on DFT's forces, with a negative curvature along its mode. DFT relaxations from its two sides gave the structures before and after it. Those could stop at 0.05 eV/Å, so either may be a shelf and no true minimum.", "top_above_the_reactants_eV": {"rev-vdW-DF2": 1.76, "r²SCAN+rVV10": 1.84, "optB88-vdW": 1.78, "RPBE": 1.84, "range": "0.08 eV, 4% of their mean size (0.08 eV without RPBE)"}, "reaction_energy_eV": {"rev-vdW-DF2": 0.71, "r²SCAN+rVV10": 0.83, "optB88-vdW": 0.64, "RPBE": 0.71, "range": "0.19 eV, 26% of their mean size (0.19 eV without RPBE)", "signs": "agree"}, "rates": {"about": "By transition-state theory, at kT/h over the highest in free energy of the top and the two sides, with no tunnelling, diffusion or count of equivalent paths. Where two fragments meet, a constant is per site, and is to be multiplied by both coverages. The adsorbate's atoms vibrate harmonically on a rigid slab, with imaginary modes and those under 50 cm⁻¹ raised to that, which understates the entropy of what is loosely bound.", "°C": [200, 300, 400], "forward": {"rev-vdW-DF2_zero_point_change_to_the_top_eV": -0.03, "rev-vdW-DF2_prefactor_over_the_top_at_300_°C_per_s": "3.5e+12", "log10_rate_constant_per_s": {"rev-vdW-DF2": [-5.9, -2.6, -0.3], "r²SCAN+rVV10": [-6.8, -3.4, -1.0], "optB88-vdW": [-6.1, -2.8, -0.5], "RPBE": [-6.7, -3.3, -0.9], "range": [0.9, 0.8, 0.7], "range_without_RPBE": [0.9, 0.8, 0.7]}}, "backward": {"rev-vdW-DF2_zero_point_change_to_the_top_eV": -0.14, "rev-vdW-DF2_prefactor_over_the_top_at_300_°C_per_s": "5.4e+10", "log10_rate_constant_per_s": {"rev-vdW-DF2": [1.1, 2.7, 3.9], "r²SCAN+rVV10": [1.4, 3.0, 4.2], "optB88-vdW": [0.1, 2.0, 3.3], "RPBE": [0.2, 2.0, 3.3], "range": [1.3, 1.0, 0.9], "range_without_RPBE": [1.3, 1.0, 0.9]}}}, "in_rev-vdW-DF2": {"apart": {"Al(CH3)*": "Al to 3 Ru", "H*": "H to 3 Ru", "Al*": "Al to 3 Ru", "CH4*": "no bond to the slab"}, "along_the_path": {"before": {"eV_against_the_top_on_the_structures_mesh": -1.69, "parting_Al1–C2_Å": 1.95, "forming_C2–H6_Å": 3.07, "bonded": "Al to 3 Ru; H to 1 Ru"}, "top": {"eV_against_the_top_on_the_structures_mesh": 0.0, "parting_Al1–C2_Å": 2.16, "forming_C2–H6_Å": 1.47, "bonded": "Al to 3 Ru"}, "after": {"eV_against_the_top_on_the_structures_mesh": -1.0, "parting_Al1–C2_Å": 3.42, "forming_C2–H6_Å": 1.1, "bonded": "Al to 3 Ru"}}, "at_the_top": {"bonds_to_the_slab_Å": {"Al1–Ru(s)": [2.48, 2.49, 2.53]}, "own_bonds_Å": {"Al1–C2": 2.16, "C2–H3": 1.1, "C2–H4": 1.1, "C2–H5": 1.1, "Al1–H6": 1.78}, "bader_charge_e": 1.11, "bader_charges_e": {"Al1": 1.53, "C2": -0.5, "H3": 0.04, "H4": 0.07, "H5": 0.04, "H6": -0.06}, "work_function_eV": {"clean": 5.3, "with_it": 4.46}, "d_band_centre_of_the_bonded_atoms_when_clean_eV": -1.46, "largest_move_of_a_slab_atom_Å": 0.08, "wavenumbers_cm-1": "1331i 71 71 114 153 185 269 394 459 766 854 1115 1308 1393 1493 2921 3005 3031", "structure_Å": "Al1 0.00 0.00 1.91; C2 1.25 -0.77 3.49; H3 0.45 -1.33 3.99; H4 2.15 -1.40 3.54; H5 1.49 0.18 3.99; H6 1.53 -0.90 2.05; Ru(s) -1.38 -0.84 0.03; Ru(s) 1.46 -0.83 0.02; Ru(s) 0.05 1.63 0.03"}}, "run_times": ["a search for a fragment's poses with the learned potential PET-MAD (69 atoms): 236 s on 16 vCPUs (Intel Xeon).", "a search for a step's saddles with the learned potential PET-MAD (70 atoms): 1,073 s on 16 vCPUs (Intel Xeon).", "rev-vdW-DF2 search for a saddle and its ends in our DFT code, with the learned potential PET-MAD choosing the steps (70 atoms): 1,698 s on 16 vCPUs (Intel Xeon).", "rev-vdW-DF2 relaxation of a slab in our DFT code (64 atoms): 29 s on 16 vCPUs (AMD EPYC).", "rev-vdW-DF2 single point on a slab in our DFT code, with a search for lower electronic states, 3 runs (64 to 70 atoms): 18 to 319 s each on 16 vCPUs (AMD EPYC).", "r²SCAN+rVV10 single point on a slab in our DFT code, with a search for lower electronic states, 2 runs (64 to 70 atoms): 115 to 197 s each on 16 vCPUs (AMD EPYC).", "optB88-vdW single point on a slab in our DFT code, with a search for lower electronic states, 2 runs (64 to 70 atoms): 35 to 66 s each on 16 vCPUs (AMD EPYC).", "RPBE single point on a slab in our DFT code, with a search for lower electronic states, 2 runs (64 to 70 atoms): 31 to 179 s each on 16 vCPUs (AMD EPYC, Intel Xeon).", "searches for saddles and their ends with a learned potential, and not DFT (70 atoms): 20 s on one shared H100.", "rev-vdW-DF2 force constants of an adsorbate by finite differences in our DFT code (70 atoms): 724 s on 16 vCPUs (Intel Xeon)."]}